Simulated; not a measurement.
{"material": "PdGa₅ on InGaP₂(110)", "family": "metallic compounds on III–V and II–VI semiconductors", "design": {"semiconductor": "InGaP2", "face": "(110)", "contact": "PdGa5"}, "name": "PdGa₅ on InGaP₂(110)", "semiconductor": "InGaP2", "semiconductor_face": "(110)", "contact": "PdGa5", "contact_structure": "relaxed from COD 1522867", "contact_space_group": "I4/mcm", "spin": "none, so any magnetic order is left out", "terminating_element": null, "segregated_element": null, "method": "Periodic cells of alternating semiconductor and contact, each with two interfaces and its own orientation of the contact, which takes the strain. The learned potential PET-MAD chose each cell's endings and arrangement. Our DFT code then relaxed all but the semiconductor's middle in r²SCAN (PAW, 480 eV). A barrier joins r²SCAN's Fermi level to the bulk's HSE06 band edges through the electrostatic potential in that middle, with spin–orbit coupling in the valence edge. It and the interface energy are means of the cell's two interfaces. The interface energy is against the bulk semiconductor and the strained contact, whose strain energy is the learned potential's, at the chemical potentials given, which are in the middle of any range that is left free, and against the pure element for any added atoms. That with no reservoir has each cell at the potentials that favour it least, of those that the two crystals allow with the difference between the two mixed elements held as given. A relaxation has settled once its forces are under 0.12 eV/Å and the next step promises under 0.03 eV, or once they are under 0.35 eV/Å and two steps have gained under 0.03 eV.", "check_against_measurements": {"summary": "This method failed its comparison with measurements on such contacts. Against 47 published barriers of cleanly laid contacts on III–V crystals, nearly all pure metals and two on an antimony-covered face, it was 0.30 eV off (root mean square), and 0.19 eV too low on average. The difference between two contacts on one crystal was 0.22 eV off, which is worse than the 0.17 eV of predicting none, though the difference between two semiconductors under one metal did beat that. These compounds, the ordered alloys and interface energies are unchecked. So these values are this method's, and aren't known to be a real contact's.", "properties": {}}, "notes": ["every interface is clean and at 0 K; the search lets the outer 3 to 4 Å of each crystal mix, which for a reactive metal can take up most or all of the contact, as that may be only 11 Å thick", "the search is short and can miss the lowest arrangement, and the barriers have no image lowering or band bending", "the k-mesh is shifted to leave out the zone's centre, so states at a band's very edge aren't sampled; a negative barrier means that the Fermi level lies in the band, and its size is rough", "VASP supplied the band edges' small steps from the k-mesh to the true extrema, and the spin–orbit shift", "the two mixed elements' chemical potentials differ as the energies of formation of InP and GaP do, or as nearly as the contact allows", "InGaP₂ is an ordered crystal, which stands for the alloy with equal parts"], "caution": "Some of these results are doubtful; see the notes after them.", "electron_barrier_eV": 0.97, "hole_barrier_eV": 0.77, "hse06_band_gap_eV": 1.73, "interface_energy_J_per_m2": 0.21, "interface_energy_with_no_reservoir_J_per_m2": 0.21, "values_are": "means over the cells", "cells_without_a_result": 0, "barrier_standard_error_eV": 0.08, "barrier_standard_error_is": "from the 0.14 eV by which such a contact's cells usually scatter", "chemical_potentials_against_the_elements_eV": {"In": 0.0, "Ga": -0.27, "P": -0.71, "Pd": 0.0}, "cells": [{"contact_face": "(110)", "contact_strains_percent": [5.6, -4.0], "area_angstrom2": 91.5, "formula": "Ga87In28P52Pd18", "electron_barrier_eV": 0.95, "hole_barrier_eV": 0.78, "interface_energy_J_per_m2": 0.11, "k_mesh": [4, 2, 1], "largest_force_eV_per_angstrom": 0.088, "relaxation_settled": true, "thickest_mixed_layer_angstrom": 0.0, "contact_atoms": 81, "contact_atoms_over_3.6_angstrom_from_the_semiconductors": 56, "structure_from_the_learned_potential": {"lattice_angstrom": [[4.002, 5.714, 0.0], [-12.006, 5.714, 0.0], [4.652, -0.668, 41.567]], "species": ["Ga", "Ga", "Ga", "Ga", "Ga", "Ga", "Ga", "Ga", "Ga", "Ga", "Ga", "Ga", "Pd", "Pd", "Pd", "Pd", "Ga", "Ga", "Ga", "Ga", "In", "In", "In", "P", "In", "P", "P", "P", "P", "P", "P", "P", "Ga", "Ga", "Ga", "Ga", "In", "In", "In", "In", "P", "P", "P", "P", "Ga", "P", "Ga", "P", "Ga", "P", "Ga", "P", "P", "In", "P", "In", "P", "In", "P", "In", "Ga", "P", "Ga", "P", "Ga", "P", "Ga", "P", "P", "In", "P", "In", "P", "In", "P", "In", "Ga", "P", "Ga", "P", "Ga", "P", "Ga", "P", "P", "In", "P", "In", "P", "In", "P", "In", "Ga", "P", "Ga", "P", "Ga", "P", "Ga", "P", "P", "P", "P", "P", "In", "In", "In", "In", "Ga", "Ga", "Ga", "Ga", "P", "P", "P", "P", "P", "P", "P", "P", "In", "In", "In", "In", "Ga", "Ga", "Ga", "Ga", "Ga", "Pd", "Pd", "Pd", "Pd", "Pd", "Ga", "Ga", "Ga", "Pd", "Ga", "Ga", "Ga", "Ga", "Ga", "Ga", "Ga", "Ga", "Ga", "Ga", "Ga", "Pd", "Pd", "Ga", "Ga", "Ga", "Ga", "Pd", "Pd", "Ga", "Ga", "Ga", "Ga", "Ga", "Ga", "Ga", "Ga", "Ga", "Ga", "Ga", "Ga", "Ga", "Ga", "Ga", "Ga", "Pd", "Pd", "Ga", "Ga", "Ga", "Ga", "Pd", "Pd", "Ga", "Ga", "Ga", "Ga"], "cartesian_positions_angstrom": [[-2.627, 7.962, -16.452], [-5.149, 7.195, -16.357], [0.27, 6.942, -16.265], [-5.566, 9.794, -16.269], [-8.502, 10.696, -16.2], [-6.924, 4.865, -16.265], [-1.149, 1.954, -16.183], [0.928, 4.206, -16.052], [-1.952, 4.608, -15.051], [-10.266, 7.227, -14.762], [-7.672, 8.067, -14.91], [-4.633, 3.835, -14.917], [-1.466, 7.148, -14.41], [-6.889, 10.428, -14.205], [-6.02, 6.192, -14.242], [-0.202, 2.955, -14.028], [-8.444, 5.497, -13.966], [3.007, 6.201, -13.603], [0.44, 5.801, -13.567], [-3.613, 6.112, -13.596], [-5.927, 8.291, -12.376], [-9.976, 8.476, -12.156], [-1.913, 8.508, -12.188], [-8.016, 10.122, -12.062], [-1.995, 2.883, -11.965], [-7.999, 4.281, -11.986], [-3.956, 4.459, -11.861], [0.082, 4.352, -11.744], [-9.979, 6.963, -10.101], [-6.026, 7.018, -10.096], [-1.986, 7.076, -10.022], [-1.974, 1.28, -9.992], [-7.975, 11.37, -10.021], [-7.99, 5.648, -10.013], [-3.989, 5.755, -9.91], [-0.01, 5.77, -9.845], [-9.989, 8.524, -8.063], [-6.012, 8.541, -8.054], [-1.995, 2.865, -7.998], [-1.998, 8.592, -8.0], [-8.004, 10.103, -8.005], [-8.017, 4.393, -7.991], [-3.992, 4.416, -7.962], [0.022, 4.381, -7.948], [-8.004, 5.714, -6.003], [-6.003, 7.021, -6.003], [-4.002, 5.714, -6.003], [-2.001, 7.021, -6.003], [4.002, 5.714, -6.003], [-10.005, 7.021, -6.003], [0.0, 5.714, -6.003], [-2.001, 1.308, -6.003], [-8.004, 4.406, -4.002], [-6.003, 8.57, -4.002], [-4.002, 4.406, -4.002], [-6.003, 2.857, -4.002], [-8.004, 10.119, -4.002], [2.001, 2.857, -4.002], [0.0, 4.406, -4.002], [-2.001, 2.857, -4.002], [-8.004, 5.714, -2.001], [-6.003, 7.021, -2.001], [-4.002, 5.714, -2.001], [-2.001, 7.021, -2.001], [4.002, 5.714, -2.001], [-10.005, 7.021, -2.001], [0.0, 5.714, -2.001], [-2.001, 1.308, -2.001], [-8.004, 4.406, 0.0], [-6.003, 8.57, 0.0], [-4.002, 4.406, 0.0], [-6.003, 2.857, 0.0], [-8.004, 10.119, 0.0], [2.001, 2.857, 0.0], [0.0, 4.406, 0.0], [-2.001, 2.857, 0.0], [-8.004, 5.714, 2.001], [-6.003, 7.021, 2.001], [-4.002, 5.714, 2.001], [-2.001, 7.021, 2.001], [4.002, 5.714, 2.001], [-10.005, 7.021, 2.001], [0.0, 5.714, 2.001], [-2.001, 1.308, 2.001], [-8.004, 4.406, 4.002], [-6.003, 8.57, 4.002], [-4.002, 4.406, 4.002], [-6.003, 2.857, 4.002], [-8.004, 10.119, 4.002], [2.001, 2.857, 4.002], [0.0, 4.406, 4.002], [-2.001, 2.857, 4.002], [-8.004, 5.714, 6.003], [-6.003, 7.021, 6.003], [-4.002, 5.714, 6.003], [-2.001, 7.021, 6.003], [4.002, 5.714, 6.003], [-10.005, 7.021, 6.003], [0.0, 5.714, 6.003], [-2.001, 1.308, 6.003], [-0.006, 4.376, 7.925], [-7.983, 10.102, 7.976], [-8.03, 4.374, 7.974], [-4.004, 4.42, 8.031], [-2.008, 8.58, 8.024], [-9.99, 8.567, 8.01], [-2.019, 2.856, 8.011], [-6.01, 8.509, 8.066], [-0.035, 5.704, 9.855], [-7.975, 11.438, 9.929], [-3.98, 5.716, 10.045], [-8.021, 5.652, 9.967], [-2.023, 1.267, 9.986], [-1.998, 7.053, 10.063], [-9.98, 7.034, 10.029], [-6.03, 6.952, 10.106], [-0.082, 4.321, 11.726], [-7.975, 10.153, 11.908], [-3.899, 4.357, 12.051], [-8.115, 4.211, 11.903], [-10.007, 8.625, 12.057], [-1.871, 8.334, 12.282], [-1.948, 2.554, 12.19], [-6.146, 8.373, 12.25], [-0.077, 5.835, 13.516], [-8.614, 6.013, 13.387], [4.052, 5.99, 13.69], [-5.021, 5.446, 13.877], [-2.373, 4.793, 14.274], [-7.13, 4.15, 14.244], [-10.169, 7.547, 14.464], [1.902, 6.89, 14.52], [-1.855, 7.226, 14.731], [-6.69, 7.132, 14.591], [-4.335, 7.833, 15.031], [-0.378, 3.079, 14.946], [1.958, 4.371, 15.165], [-3.755, 5.536, 16.283], [-5.398, 3.654, 16.063], [-6.57, 9.138, 16.197], [-8.516, 7.151, 16.402], [0.056, 6.664, 16.341], [-10.96, 5.991, 16.371], [-8.121, 4.566, 16.547], [-2.468, 3.158, 16.598], [-8.914, 10.05, 17.492], [-2.519, 7.367, 17.425], [0.18, 3.379, 17.558], [-5.986, 6.326, 17.44], [-1.343, 5.339, 18.441], [-7.458, 8.178, 18.608], [1.191, 5.948, 18.593], [-4.934, 8.774, 18.612], [-3.923, 4.601, 18.705], [-9.935, 7.553, 18.721], [-0.272, 0.907, 18.602], [-6.477, 3.921, 18.57], [-1.997, 2.806, 19.39], [-8.091, 5.709, 19.598], [-0.756, 7.776, 19.525], [-6.718, 10.561, 19.62], [2.726, 5.505, 20.791], [-3.309, 8.407, 20.838], [-0.097, 4.731, 20.725], [-6.078, 7.622, 20.865], [-2.722, 5.902, 20.724], [-8.708, 8.738, 20.897], [-5.622, 5.098, 20.821], [0.43, 2.222, 20.826], [-2.136, 2.856, 22.053], [-8.095, 5.703, 22.248], [-0.738, 7.782, 22.129], [-6.721, 10.603, 22.23], [-6.383, 3.916, 23.081], [-0.464, 1.015, 22.959], [-3.959, 4.796, 23.05], [-9.963, 7.564, 23.049], [-4.888, 8.763, 23.125], [1.098, 5.807, 23.023], [-1.446, 5.316, 22.947], [-7.4, 8.118, 23.138], [-2.927, 7.194, 24.036], [-8.86, 10.054, 24.043], [-5.895, 6.313, 24.253], [0.06, 3.414, 23.986]]}, "structure_relaxed_in_r2scan": {"lattice_angstrom": [[4.002, 5.714, 0.0], [-12.006, 5.714, 0.0], [4.642, -0.628, 41.625]], "species": ["Ga", "Ga", "Ga", "Ga", "Ga", "Ga", "Ga", "Ga", "Ga", "Ga", "Ga", "Ga", "Pd", "Pd", "Pd", "Pd", "Ga", "Ga", "Ga", "Ga", "In", "In", "In", "P", "In", "P", "P", "P", "P", "P", "P", "P", "Ga", "Ga", "Ga", "Ga", "In", "In", "In", "In", "P", "P", "P", "P", "Ga", "P", "Ga", "P", "Ga", "P", "Ga", "P", "P", "In", "P", "In", "P", "In", "P", "In", "Ga", "P", "Ga", "P", "Ga", "P", "Ga", "P", "P", "In", "P", "In", "P", "In", "P", "In", "Ga", "P", "Ga", "P", "Ga", "P", "Ga", "P", "P", "In", "P", "In", "P", "In", "P", "In", "Ga", "P", "Ga", "P", "Ga", "P", "Ga", "P", "P", "P", "P", "P", "In", "In", "In", "In", "Ga", "Ga", "Ga", "Ga", "P", "P", "P", "P", "P", "P", "P", "P", "In", "In", "In", "In", "Ga", "Ga", "Ga", "Ga", "Ga", "Pd", "Pd", "Pd", "Pd", "Pd", "Ga", "Ga", "Ga", "Pd", "Ga", "Ga", "Ga", "Ga", "Ga", "Ga", "Ga", "Ga", "Ga", "Ga", "Ga", "Pd", "Pd", "Ga", "Ga", "Ga", "Ga", "Pd", "Pd", "Ga", "Ga", "Ga", "Ga", "Ga", "Ga", "Ga", "Ga", "Ga", "Ga", "Ga", "Ga", "Ga", "Ga", "Ga", "Ga", "Pd", "Pd", "Ga", "Ga", "Ga", "Ga", "Pd", "Pd", "Ga", "Ga", "Ga", "Ga"], "cartesian_positions_angstrom": [[-2.636, 7.931, -16.473], [-5.178, 7.18, -16.415], [0.279, 6.897, -16.258], [-5.521, 9.767, -16.283], [-8.497, 10.614, -16.139], [-6.899, 4.829, -16.26], [-1.125, 1.905, -16.2], [0.873, 4.223, -16.074], [-1.985, 4.599, -15.052], [-10.274, 7.167, -14.707], [-7.71, 8.017, -14.946], [-4.624, 3.813, -14.941], [-1.459, 7.144, -14.415], [-6.841, 10.306, -14.204], [-6.015, 6.172, -14.252], [-0.213, 2.955, -14.066], [-8.445, 5.508, -13.943], [3.018, 6.212, -13.602], [0.456, 5.734, -13.622], [-3.606, 6.134, -13.585], [-5.921, 8.271, -12.403], [-9.99, 8.493, -12.166], [-1.91, 8.506, -12.178], [-8.063, 10.185, -12.081], [-1.991, 2.869, -11.974], [-7.998, 4.266, -11.961], [-3.949, 4.458, -11.851], [0.07, 4.374, -11.748], [-9.981, 6.975, -10.1], [-6.034, 7.028, -10.106], [-1.988, 7.081, -10.015], [-1.984, 1.292, -9.983], [-7.982, 11.391, -10.019], [-7.995, 5.65, -10.013], [-3.989, 5.761, -9.908], [-0.016, 5.778, -9.835], [-9.986, 8.525, -8.068], [-6.018, 8.544, -8.059], [-1.998, 2.868, -8.0], [-2.0, 8.593, -8.0], [-8.004, 10.112, -8.009], [-8.019, 4.397, -7.992], [-3.996, 4.421, -7.96], [0.022, 4.379, -7.946], [-8.004, 5.714, -6.003], [-6.003, 7.021, -6.003], [-4.002, 5.714, -6.003], [-2.001, 7.021, -6.003], [4.002, 5.714, -6.003], [-10.005, 7.021, -6.003], [0.0, 5.714, -6.003], [-2.001, 1.308, -6.003], [-8.004, 4.406, -4.002], [-6.003, 8.57, -4.002], [-4.002, 4.406, -4.002], [-6.003, 2.857, -4.002], [-8.004, 10.119, -4.002], [2.001, 2.857, -4.002], [0.0, 4.406, -4.002], [-2.001, 2.857, -4.002], [-8.004, 5.714, -2.001], [-6.003, 7.021, -2.001], [-4.002, 5.714, -2.001], [-2.001, 7.021, -2.001], [4.002, 5.714, -2.001], [-10.005, 7.021, -2.001], [0.0, 5.714, -2.001], [-2.001, 1.308, -2.001], [-8.004, 4.406, 0.0], [-6.003, 8.57, 0.0], [-4.002, 4.406, 0.0], [-6.003, 2.857, 0.0], [-8.004, 10.119, 0.0], [2.001, 2.857, 0.0], [0.0, 4.406, 0.0], [-2.001, 2.857, 0.0], [-8.004, 5.714, 2.001], [-6.003, 7.021, 2.001], [-4.002, 5.714, 2.001], [-2.001, 7.021, 2.001], [4.002, 5.714, 2.001], [-10.005, 7.021, 2.001], [0.0, 5.714, 2.001], [-2.001, 1.308, 2.001], [-8.004, 4.406, 4.002], [-6.003, 8.57, 4.002], [-4.002, 4.406, 4.002], [-6.003, 2.857, 4.002], [-8.004, 10.119, 4.002], [2.001, 2.857, 4.002], [0.0, 4.406, 4.002], [-2.001, 2.857, 4.002], [-8.004, 5.714, 6.003], [-6.003, 7.021, 6.003], [-4.002, 5.714, 6.003], [-2.001, 7.021, 6.003], [4.002, 5.714, 6.003], [-10.005, 7.021, 6.003], [0.0, 5.714, 6.003], [-2.001, 1.308, 6.003], [-0.005, 4.383, 7.929], [-7.985, 10.098, 7.974], [-8.028, 4.376, 7.972], [-4.002, 4.416, 8.019], [-2.008, 8.581, 8.018], [-9.995, 8.567, 8.006], [-2.014, 2.852, 8.019], [-6.008, 8.508, 8.068], [-0.027, 5.714, 9.856], [-7.97, 11.426, 9.931], [-3.979, 5.714, 10.027], [-8.018, 5.651, 9.96], [-2.009, 1.268, 9.996], [-2.004, 7.055, 10.041], [-9.982, 7.026, 10.002], [-6.028, 6.954, 10.103], [-0.062, 4.339, 11.732], [-7.987, 10.117, 11.91], [-3.902, 4.358, 12.037], [-8.142, 4.255, 11.917], [-10.023, 8.579, 12.045], [-1.911, 8.356, 12.245], [-1.939, 2.56, 12.206], [-6.134, 8.355, 12.273], [-0.048, 5.814, 13.554], [-8.596, 6.078, 13.415], [4.046, 5.942, 13.678], [-4.954, 5.442, 13.888], [-2.349, 4.856, 14.29], [-7.101, 4.182, 14.233], [-10.26, 7.53, 14.474], [1.931, 6.897, 14.577], [-1.818, 7.267, 14.709], [-6.613, 7.087, 14.648], [-4.286, 7.853, 15.006], [-0.407, 3.146, 14.934], [1.967, 4.337, 15.13], [-3.777, 5.554, 16.28], [-5.388, 3.647, 16.058], [-6.533, 9.133, 16.172], [-8.532, 7.167, 16.343], [0.063, 6.758, 16.351], [-10.978, 5.972, 16.358], [-8.1, 4.58, 16.532], [-2.437, 3.233, 16.648], [-8.925, 10.021, 17.461], [-2.491, 7.371, 17.411], [0.169, 3.363, 17.573], [-5.987, 6.326, 17.45], [-1.371, 5.337, 18.473], [-7.486, 8.149, 18.592], [1.175, 5.929, 18.56], [-4.941, 8.765, 18.635], [-3.93, 4.63, 18.732], [-9.939, 7.486, 18.771], [-0.276, 0.868, 18.583], [-6.467, 3.93, 18.577], [-2.037, 2.765, 19.413], [-8.124, 5.697, 19.623], [-0.762, 7.776, 19.547], [-6.721, 10.528, 19.637], [2.731, 5.497, 20.809], [-3.356, 8.391, 20.852], [-0.072, 4.739, 20.717], [-6.081, 7.641, 20.878], [-2.718, 5.924, 20.738], [-8.695, 8.736, 20.888], [-5.697, 5.115, 20.863], [0.391, 2.237, 20.81], [-2.12, 2.832, 22.081], [-8.123, 5.648, 22.268], [-0.756, 7.764, 22.146], [-6.741, 10.552, 22.235], [-6.385, 3.916, 23.156], [-0.428, 1.007, 23.012], [-3.939, 4.692, 23.036], [-9.973, 7.506, 22.966], [-4.927, 8.823, 23.205], [1.094, 5.869, 23.035], [-1.452, 5.3, 22.934], [-7.46, 8.061, 23.142], [-3.017, 7.149, 24.043], [-8.916, 10.032, 24.077], [-5.814, 6.352, 24.328], [0.16, 3.459, 24.036]]}}, {"contact_face": "(101)", "contact_strains_percent": [3.7, -3.4], "area_angstrom2": 114.3, "formula": "Ga95In35P65Pd18", "electron_barrier_eV": 0.96, "hole_barrier_eV": 0.78, "interface_energy_J_per_m2": 0.33, "k_mesh": [4, 2, 1], "largest_force_eV_per_angstrom": 0.078, "relaxation_settled": true, "thickest_mixed_layer_angstrom": 2.4, "contact_atoms": 83, "contact_atoms_over_3.6_angstrom_from_the_semiconductors": 46, "structure_from_the_learned_potential": {"lattice_angstrom": [[4.002, 5.714, 0.0], [-12.006, 11.427, 0.0], [-2.084, 3.965, 38.909]], "species": ["Ga", "Ga", "Ga", "Pd", "Pd", "Pd", "Ga", "Ga", "Ga", "Ga", "Pd", "Ga", "Ga", "Ga", "Ga", "Ga", "Ga", "Pd", "Pd", "Ga", "Ga", "Pd", "In", "Ga", "Ga", "Ga", "Ga", "Ga", "In", "In", "In", "In", "P", "P", "Ga", "P", "P", "P", "P", "P", "P", "P", "P", "Ga", "Ga", "Ga", "Ga", "Ga", "In", "In", "In", "In", "In", "P", "P", "P", "P", "P", "Ga", "P", "Ga", "P", "Ga", "P", "Ga", "P", "Ga", "P", "P", "In", "P", "In", "P", "In", "P", "In", "P", "In", "Ga", "P", "Ga", "P", "Ga", "P", "Ga", "P", "Ga", "P", "P", "In", "P", "In", "P", "In", "P", "In", "P", "In", "Ga", "P", "Ga", "P", "Ga", "P", "Ga", "P", "Ga", "P", "P", "In", "P", "In", "P", "In", "P", "In", "P", "In", "Ga", "P", "Ga", "P", "Ga", "P", "Ga", "P", "Ga", "P", "P", "P", "P", "P", "P", "In", "In", "In", "In", "In", "Ga", "Ga", "Ga", "Ga", "Ga", "P", "P", "P", "P", "P", "P", "P", "Ga", "In", "P", "In", "P", "In", "P", "In", "Pd", "Pd", "Ga", "Ga", "Pd", "Pd", "Ga", "Ga", "Ga", "Pd", "Ga", "Ga", "In", "Ga", "Ga", "Ga", "Ga", "Ga", "Ga", "Ga", "Ga", "Ga", "Pd", "Pd", "Pd", "Ga", "Ga", "Ga", "Ga", "Ga", "Ga", "Ga", "Ga", "Ga", "Ga", "Ga", "Ga", "Ga", "Ga", "Ga", "Pd", "Pd", "Pd", "Ga", "Ga", "Ga", "Ga", "Ga", "Ga", "Ga", "Ga", "Ga", "Ga", "Ga", "Ga"], "cartesian_positions_angstrom": [[-1.913, 6.516, -17.201], [-4.231, 12.748, -16.979], [-10.933, 12.398, -16.809], [-3.982, 8.05, -16.84], [-6.594, 13.708, -16.768], [-1.257, 2.32, -16.769], [-4.368, 4.782, -16.873], [2.547, 5.383, -16.54], [-7.54, 11.016, -16.175], [-6.497, 8.604, -15.822], [-5.045, 10.669, -15.712], [0.155, 8.125, -15.749], [-10.156, 10.131, -15.502], [0.646, 3.504, -15.551], [-8.782, 13.727, -15.376], [-1.944, 4.461, -15.417], [-2.483, 9.425, -15.361], [-6.037, 6.134, -15.362], [-1.912, 7.072, -14.621], [-6.131, 12.714, -14.455], [-4.458, 7.804, -14.208], [2.501, 4.427, -14.162], [2.36, 7.236, -14.07], [-3.924, 5.292, -13.978], [-8.639, 11.503, -13.773], [-0.002, 5.556, -13.787], [-11.279, 11.595, -13.608], [-3.806, 11.454, -13.665], [-10.185, 13.989, -12.234], [-1.945, 8.375, -12.221], [-5.982, 14.09, -12.132], [-5.89, 8.69, -12.131], [-8.043, 15.663, -12.002], [-8.036, 10.072, -11.966], [-2.019, 2.911, -11.837], [-3.948, 4.23, -11.87], [-0.102, 4.26, -11.784], [-3.814, 10.158, -11.748], [1.993, 7.038, -10.073], [-10.011, 12.652, -10.051], [-5.95, 7.108, -10.075], [-2.005, 6.991, -10.068], [-5.994, 12.688, -10.009], [-8.047, 17.075, -10.025], [-7.993, 11.364, -9.962], [-4.009, 5.704, -9.987], [-0.002, 5.706, -9.929], [-3.923, 11.509, -9.862], [-10.015, 14.248, -8.045], [-1.99, 8.544, -8.044], [-6.022, 14.274, -8.023], [-1.998, 2.849, -8.022], [-5.967, 8.585, -8.008], [-8.027, 15.82, -8.006], [-8.005, 10.09, -7.973], [-4.004, 4.401, -8.0], [0.01, 4.394, -7.966], [-3.964, 10.128, -7.954], [-8.004, 11.427, -6.003], [-6.003, 12.735, -6.003], [-4.002, 5.714, -6.003], [-2.001, 7.021, -6.003], [-4.002, 11.427, -6.003], [-6.003, 7.021, -6.003], [4.002, 5.714, -6.003], [-10.005, 12.735, -6.003], [0.0, 5.714, -6.003], [2.001, 7.021, -6.003], [-8.004, 10.119, -4.002], [-6.003, 14.284, -4.002], [-4.002, 4.406, -4.002], [-2.001, 8.57, -4.002], [-4.002, 10.119, -4.002], [-6.003, 8.57, -4.002], [-8.004, 15.833, -4.002], [2.001, 2.857, -4.002], [0.0, 4.406, -4.002], [-2.001, 2.857, -4.002], [-8.004, 11.427, -2.001], [-6.003, 12.735, -2.001], [-4.002, 5.714, -2.001], [-2.001, 7.021, -2.001], [-4.002, 11.427, -2.001], [-6.003, 7.021, -2.001], [4.002, 5.714, -2.001], [-10.005, 12.735, -2.001], [0.0, 5.714, -2.001], [2.001, 7.021, -2.001], [-8.004, 10.119, 0.0], [-6.003, 14.284, 0.0], [-4.002, 4.406, 0.0], [-2.001, 8.57, 0.0], [-4.002, 10.119, 0.0], [-6.003, 8.57, 0.0], [-8.004, 15.833, 0.0], [2.001, 2.857, 0.0], [0.0, 4.406, 0.0], [-2.001, 2.857, 0.0], [-8.004, 11.427, 2.001], [-6.003, 12.735, 2.001], [-4.002, 5.714, 2.001], [-2.001, 7.021, 2.001], [-4.002, 11.427, 2.001], [-6.003, 7.021, 2.001], [4.002, 5.714, 2.001], [-10.005, 12.735, 2.001], [0.0, 5.714, 2.001], [2.001, 7.021, 2.001], [-8.004, 10.119, 4.002], [-6.003, 14.284, 4.002], [-4.002, 4.406, 4.002], [-2.001, 8.57, 4.002], [-4.002, 10.119, 4.002], [-6.003, 8.57, 4.002], [-8.004, 15.833, 4.002], [2.001, 2.857, 4.002], [0.0, 4.406, 4.002], [-2.001, 2.857, 4.002], [-8.004, 11.427, 6.003], [-6.003, 12.735, 6.003], [-4.002, 5.714, 6.003], [-2.001, 7.021, 6.003], [-4.002, 11.427, 6.003], [-6.003, 7.021, 6.003], [4.002, 5.714, 6.003], [-10.005, 12.735, 6.003], [0.0, 5.714, 6.003], [2.001, 7.021, 6.003], [-0.004, 4.376, 7.925], [-8.012, 10.11, 7.958], [-3.991, 4.419, 8.003], [-8.012, 15.825, 8.026], [-4.008, 10.139, 8.033], [-2.009, 2.854, 8.004], [-2.002, 8.598, 8.009], [-6.0, 8.582, 7.994], [-6.008, 14.266, 8.03], [-10.006, 14.261, 8.04], [0.022, 5.702, 9.861], [-8.019, 11.432, 9.912], [-3.997, 5.719, 10.004], [-3.991, 11.406, 10.084], [-8.053, 17.102, 10.057], [1.982, 7.017, 9.998], [-10.034, 12.694, 10.05], [-5.996, 7.013, 9.99], [-6.012, 12.717, 10.061], [-1.988, 7.04, 10.073], [-0.024, 4.303, 11.774], [-8.018, 10.068, 11.824], [-1.923, 8.719, 11.879], [-5.965, 8.576, 11.992], [-3.82, 10.063, 12.123], [-6.134, 14.356, 12.024], [-4.091, 4.519, 12.072], [-2.155, 2.796, 12.073], [-8.136, 15.942, 12.149], [-9.98, 14.142, 12.166], [-1.267, 6.385, 12.413], [-6.224, 6.073, 13.095], [0.892, 5.841, 13.504], [-8.206, 11.365, 13.77], [-3.681, 5.717, 14.137], [3.281, 5.653, 14.254], [-6.386, 13.131, 14.373], [-0.619, 2.443, 14.412], [-10.333, 12.553, 14.565], [-3.788, 10.057, 14.765], [-5.133, 7.842, 14.578], [-3.879, 12.615, 14.687], [-1.642, 7.278, 14.831], [1.504, 3.906, 15.335], [-7.657, 15.151, 15.47], [-1.195, 9.913, 15.366], [-6.217, 10.42, 15.319], [-2.248, 4.128, 15.388], [-8.664, 9.308, 15.469], [2.249, 6.591, 16.478], [-4.24, 6.518, 16.634], [-7.074, 12.502, 16.816], [-6.727, 8.017, 16.829], [-9.477, 13.539, 16.928], [-0.04, 7.974, 16.893], [-9.916, 11.033, 16.998], [-0.354, 5.394, 16.901], [-2.904, 11.214, 16.938], [-2.341, 7.73, 18.074], [-5.03, 13.576, 18.028], [0.251, 2.026, 18.055], [-4.514, 9.158, 17.238], [-7.683, 14.81, 18.187], [-2.086, 3.339, 17.936], [-0.676, 10.141, 18.205], [-7.375, 10.184, 18.063], [1.854, 4.41, 18.076], [-6.568, 7.03, 19.233], [-9.328, 12.671, 19.436], [0.051, 6.974, 19.28], [-3.122, 9.988, 19.3], [-9.771, 10.025, 19.52], [-0.401, 4.292, 19.479], [-2.658, 5.578, 19.667], [-5.382, 11.267, 19.458], [-8.063, 17.097, 19.58], [-4.484, 8.031, 20.46], [-7.312, 13.872, 20.725], [-1.957, 2.447, 20.739], [-5.246, 5.14, 20.826], [-7.736, 10.685, 20.762], [1.518, 5.232, 20.756], [-1.742, 8.129, 20.788], [-4.575, 13.647, 20.677], [0.83, 2.396, 20.88]]}, "structure_relaxed_in_r2scan": {"lattice_angstrom": [[4.002, 5.714, 0.0], [-12.006, 11.427, 0.0], [-2.014, 3.922, 38.985]], "species": ["Ga", "Ga", "Ga", "Pd", "Pd", "Pd", "Ga", "Ga", "Ga", "Ga", "Pd", "Ga", "Ga", "Ga", "Ga", "Ga", "Ga", "Pd", "Pd", "Ga", "Ga", "Pd", "In", "Ga", "Ga", "Ga", "Ga", "Ga", "In", "In", "In", "In", "P", "P", "Ga", "P", "P", "P", "P", "P", "P", "P", "P", "Ga", "Ga", "Ga", "Ga", "Ga", "In", "In", "In", "In", "In", "P", "P", "P", "P", "P", "Ga", "P", "Ga", "P", "Ga", "P", "Ga", "P", "Ga", "P", "P", "In", "P", "In", "P", "In", "P", "In", "P", "In", "Ga", "P", "Ga", "P", "Ga", "P", "Ga", "P", "Ga", "P", "P", "In", "P", "In", "P", "In", "P", "In", "P", "In", "Ga", "P", "Ga", "P", "Ga", "P", "Ga", "P", "Ga", "P", "P", "In", "P", "In", "P", "In", "P", "In", "P", "In", "Ga", "P", "Ga", "P", "Ga", "P", "Ga", "P", "Ga", "P", "P", "P", "P", "P", "P", "In", "In", "In", "In", "In", "Ga", "Ga", "Ga", "Ga", "Ga", "P", "P", "P", "P", "P", "P", "P", "Ga", "In", "P", "In", "P", "In", "P", "In", "Pd", "Pd", "Ga", "Ga", "Pd", "Pd", "Ga", "Ga", "Ga", "Pd", "Ga", "Ga", "In", "Ga", "Ga", "Ga", "Ga", "Ga", "Ga", "Ga", "Ga", "Ga", "Pd", "Pd", "Pd", "Ga", "Ga", "Ga", "Ga", "Ga", "Ga", "Ga", "Ga", "Ga", "Ga", "Ga", "Ga", "Ga", "Ga", "Ga", "Pd", "Pd", "Pd", "Ga", "Ga", "Ga", "Ga", "Ga", "Ga", "Ga", "Ga", "Ga", "Ga", "Ga", "Ga"], "cartesian_positions_angstrom": [[-1.94, 6.548, -17.228], [-4.21, 12.84, -17.043], [-10.946, 12.445, -16.884], [-4.032, 7.992, -16.876], [-6.608, 13.65, -16.779], [-1.237, 2.357, -16.794], [-4.481, 4.759, -17.009], [2.515, 5.422, -16.597], [-7.484, 10.987, -16.216], [-6.457, 8.608, -15.833], [-4.968, 10.705, -15.828], [0.166, 8.22, -15.639], [-10.791, 10.148, -15.553], [0.709, 3.402, -15.487], [-8.756, 13.624, -15.266], [-1.885, 4.446, -15.402], [-2.504, 9.399, -15.433], [-6.026, 6.139, -15.379], [-1.878, 6.996, -14.686], [-6.001, 12.706, -14.492], [-4.439, 7.822, -14.228], [2.623, 4.448, -14.231], [2.387, 7.227, -14.068], [-3.965, 5.282, -14.011], [-8.695, 11.289, -13.911], [0.078, 5.471, -13.809], [-11.236, 11.617, -13.453], [-3.78, 11.351, -13.701], [-10.222, 14.048, -12.19], [-1.948, 8.318, -12.254], [-6.001, 14.066, -12.132], [-5.836, 8.684, -12.121], [-8.045, 15.654, -11.941], [-8.022, 10.028, -12.008], [-2.018, 2.914, -11.862], [-3.963, 4.225, -11.898], [-0.12, 4.29, -11.747], [-3.782, 10.148, -11.733], [1.995, 7.054, -10.073], [-10.011, 12.654, -10.042], [-5.935, 7.111, -10.063], [-2.013, 6.984, -10.06], [-5.996, 12.668, -10.015], [-8.053, 17.081, -9.992], [-8.005, 11.347, -9.995], [-4.012, 5.686, -9.994], [0.002, 5.724, -9.906], [-3.907, 11.517, -9.864], [-10.008, 14.244, -8.045], [-1.993, 8.546, -8.047], [-6.021, 14.264, -8.034], [-1.995, 2.848, -8.023], [-5.963, 8.589, -8.009], [-8.023, 15.816, -7.987], [-8.006, 10.087, -7.985], [-4.003, 4.397, -7.996], [0.015, 4.393, -7.957], [-3.96, 10.134, -7.953], [-8.004, 11.427, -6.003], [-6.003, 12.735, -6.003], [-4.002, 5.714, -6.003], [-2.001, 7.021, -6.003], [-4.002, 11.427, -6.003], [-6.003, 7.021, -6.003], [4.002, 5.714, -6.003], [-10.005, 12.735, -6.003], [0.0, 5.714, -6.003], [2.001, 7.021, -6.003], [-8.004, 10.119, -4.002], [-6.003, 14.284, -4.002], [-4.002, 4.406, -4.002], [-2.001, 8.57, -4.002], [-4.002, 10.119, -4.002], [-6.003, 8.57, -4.002], [-8.004, 15.833, -4.002], [2.001, 2.857, -4.002], [0.0, 4.406, -4.002], [-2.001, 2.857, -4.002], [-8.004, 11.427, -2.001], [-6.003, 12.735, -2.001], [-4.002, 5.714, -2.001], [-2.001, 7.021, -2.001], [-4.002, 11.427, -2.001], [-6.003, 7.021, -2.001], [4.002, 5.714, -2.001], [-10.005, 12.735, -2.001], [0.0, 5.714, -2.001], [2.001, 7.021, -2.001], [-8.004, 10.119, 0.0], [-6.003, 14.284, 0.0], [-4.002, 4.406, 0.0], [-2.001, 8.57, 0.0], [-4.002, 10.119, 0.0], [-6.003, 8.57, 0.0], [-8.004, 15.833, 0.0], [2.001, 2.857, 0.0], [0.0, 4.406, 0.0], [-2.001, 2.857, 0.0], [-8.004, 11.427, 2.001], [-6.003, 12.735, 2.001], [-4.002, 5.714, 2.001], [-2.001, 7.021, 2.001], [-4.002, 11.427, 2.001], [-6.003, 7.021, 2.001], [4.002, 5.714, 2.001], [-10.005, 12.735, 2.001], [0.0, 5.714, 2.001], [2.001, 7.021, 2.001], [-8.004, 10.119, 4.002], [-6.003, 14.284, 4.002], [-4.002, 4.406, 4.002], [-2.001, 8.57, 4.002], [-4.002, 10.119, 4.002], [-6.003, 8.57, 4.002], [-8.004, 15.833, 4.002], [2.001, 2.857, 4.002], [0.0, 4.406, 4.002], [-2.001, 2.857, 4.002], [-8.004, 11.427, 6.003], [-6.003, 12.735, 6.003], [-4.002, 5.714, 6.003], [-2.001, 7.021, 6.003], [-4.002, 11.427, 6.003], [-6.003, 7.021, 6.003], [4.002, 5.714, 6.003], [-10.005, 12.735, 6.003], [0.0, 5.714, 6.003], [2.001, 7.021, 6.003], [-0.002, 4.349, 7.901], [-8.012, 10.104, 7.957], [-4.002, 4.414, 7.999], [-8.008, 15.821, 8.018], [-4.009, 10.142, 8.034], [-2.024, 2.848, 8.002], [-2.011, 8.589, 8.022], [-5.995, 8.577, 8.001], [-6.005, 14.258, 8.036], [-9.996, 14.252, 8.036], [0.007, 5.663, 9.83], [-8.034, 11.425, 9.912], [-4.012, 5.71, 10.0], [-3.979, 11.405, 10.09], [-8.06, 17.103, 10.038], [1.96, 6.996, 9.982], [-10.046, 12.704, 10.047], [-5.995, 7.03, 10.006], [-6.017, 12.706, 10.06], [-1.99, 7.0, 10.063], [-0.102, 4.28, 11.757], [-8.048, 10.067, 11.826], [-1.97, 8.697, 11.862], [-5.974, 8.6, 12.023], [-3.82, 10.079, 12.127], [-6.159, 14.34, 12.011], [-4.134, 4.497, 12.058], [-2.24, 2.742, 12.073], [-8.134, 15.952, 12.12], [-9.986, 14.19, 12.138], [-1.298, 6.39, 12.451], [-6.302, 6.128, 13.133], [0.82, 5.758, 13.546], [-8.222, 11.414, 13.738], [-3.707, 5.747, 14.122], [3.245, 5.704, 14.203], [-6.448, 13.226, 14.437], [-0.632, 2.492, 14.377], [-10.339, 12.617, 14.538], [-3.776, 10.086, 14.866], [-5.119, 7.898, 14.603], [-3.886, 12.659, 14.787], [-1.66, 7.313, 14.862], [1.49, 3.918, 15.338], [-7.711, 15.206, 15.483], [-1.205, 9.95, 15.382], [-6.181, 10.585, 15.306], [-2.305, 4.125, 15.375], [-8.561, 9.341, 15.515], [2.312, 6.631, 16.516], [-4.238, 6.548, 16.664], [-7.083, 12.568, 16.912], [-6.708, 8.032, 16.952], [-9.525, 13.563, 16.946], [-0.034, 8.005, 16.919], [-9.982, 11.046, 16.841], [-0.345, 5.414, 16.808], [-2.908, 11.247, 17.012], [-2.323, 7.708, 18.144], [-5.008, 13.556, 18.077], [0.243, 1.983, 18.201], [-4.511, 9.177, 17.32], [-7.677, 14.838, 18.169], [-2.052, 3.436, 17.898], [-0.634, 10.151, 18.234], [-7.353, 10.276, 18.013], [1.847, 4.467, 18.061], [-6.521, 7.072, 19.344], [-9.298, 12.632, 19.412], [0.061, 6.938, 19.299], [-3.05, 9.964, 19.39], [-9.78, 9.984, 19.553], [-0.362, 4.241, 19.538], [-2.603, 5.59, 19.696], [-5.305, 11.24, 19.458], [-8.146, 17.028, 19.609], [-4.393, 8.039, 20.565], [-7.347, 13.807, 20.722], [-1.915, 2.395, 20.732], [-5.162, 5.221, 20.839], [-7.684, 10.69, 20.687], [1.5, 5.187, 20.885], [-1.589, 8.155, 20.906], [-4.622, 13.6, 20.742], [0.921, 2.3, 21.042]]}}, {"contact_face": "(101)", "contact_strains_percent": [7.0, -6.3], "area_angstrom2": 114.3, "formula": "Ga109In34P65Pd20", "electron_barrier_eV": 0.99, "hole_barrier_eV": 0.74, "interface_energy_J_per_m2": 0.18, "k_mesh": [4, 2, 1], "largest_force_eV_per_angstrom": 0.066, "relaxation_settled": true, "thickest_mixed_layer_angstrom": 1.0, "contact_atoms": 99, "contact_atoms_over_3.6_angstrom_from_the_semiconductors": 62, "structure_from_the_learned_potential": {"lattice_angstrom": [[4.002, 5.714, 0.0], [-12.006, 11.427, 0.0], [-3.723, 2.27, 41.441]], "species": ["Ga", "Ga", "Pd", "Pd", "Pd", "Ga", "Ga", "Ga", "Ga", "Ga", "Ga", "Ga", "Ga", "Ga", "Ga", "Ga", "Ga", "Pd", "Pd", "Ga", "Ga", "Pd", "Ga", "Ga", "Ga", "Ga", "Pd", "In", "In", "In", "In", "In", "P", "P", "P", "P", "P", "P", "P", "P", "P", "P", "Ga", "Ga", "Ga", "Ga", "Ga", "In", "In", "In", "In", "In", "P", "P", "P", "P", "P", "Ga", "P", "Ga", "P", "Ga", "P", "Ga", "P", "Ga", "P", "P", "In", "P", "In", "P", "In", "P", "In", "P", "In", "Ga", "P", "Ga", "P", "Ga", "P", "Ga", "P", "Ga", "P", "P", "In", "P", "In", "P", "In", "P", "In", "P", "In", "Ga", "P", "Ga", "P", "Ga", "P", "Ga", "P", "Ga", "P", "P", "In", "P", "In", "P", "In", "P", "In", "P", "In", "Ga", "P", "Ga", "P", "Ga", "P", "Ga", "P", "Ga", "P", "P", "P", "P", "P", "P", "In", "In", "In", "In", "In", "Ga", "Ga", "Ga", "P", "Ga", "P", "Ga", "P", "P", "P", "Ga", "P", "P", "P", "Ga", "P", "Ga", "P", "In", "In", "Ga", "Ga", "Ga", "Pd", "Ga", "Pd", "Ga", "Ga", "In", "Pd", "Pd", "In", "Ga", "Ga", "Ga", "Ga", "Ga", "Ga", "Ga", "Ga", "Pd", "Pd", "Ga", "Pd", "Ga", "Ga", "Ga", "Ga", "Ga", "Ga", "Ga", "Ga", "Ga", "Ga", "Ga", "Ga", "Ga", "Ga", "Pd", "Pd", "Pd", "Ga", "Ga", "Ga", "Ga", "Ga", "Ga", "Ga", "Ga", "Ga", "Ga", "Ga", "Ga", "Ga", "Ga", "Ga", "Pd", "Pd", "Pd", "Ga", "Ga", "Ga", "Ga", "Ga", "Ga", "Ga", "Ga", "Ga", "Ga", "Ga", "Ga"], "cartesian_positions_angstrom": [[-9.62, 8.503, -17.227], [-2.763, 8.877, -17.125], [-0.56, 7.642, -17.001], [-9.977, 13.49, -16.947], [-7.232, 7.512, -16.911], [-0.495, 1.244, -16.988], [-2.957, 6.236, -16.52], [0.208, 3.753, -16.129], [-5.879, 11.099, -15.679], [-3.126, 10.819, -15.622], [-9.155, 15.645, -15.722], [-7.787, 13.053, -15.661], [-3.219, 3.463, -15.368], [-6.506, 15.863, -15.16], [1.0, 6.239, -15.183], [-7.108, 8.932, -14.875], [-5.343, 7.019, -14.915], [-5.47, 13.597, -14.77], [-1.153, 2.162, -14.604], [-1.441, 7.263, -14.601], [-10.28, 12.85, -14.437], [-3.356, 5.63, -14.089], [-0.899, 4.775, -13.909], [-8.26, 11.076, -13.955], [-4.395, 11.756, -13.536], [3.612, 5.691, -13.696], [-2.007, 10.864, -13.339], [-5.922, 8.463, -12.279], [-1.872, 8.334, -12.223], [-5.9, 14.25, -12.177], [-2.07, 2.584, -12.081], [-10.03, 14.154, -12.113], [-3.945, 4.442, -12.073], [-3.924, 10.122, -11.915], [-8.017, 15.726, -11.86], [-0.07, 4.209, -11.791], [-7.911, 10.125, -11.833], [-5.97, 7.036, -10.111], [-2.003, 7.024, -10.051], [-5.974, 12.769, -10.061], [-10.017, 12.692, -10.02], [1.965, 6.91, -9.99], [-3.991, 5.683, -10.038], [-3.978, 11.447, -9.938], [-0.046, 5.653, -9.932], [-8.005, 17.079, -9.919], [-7.973, 11.468, -9.916], [-5.981, 8.55, -8.052], [-2.026, 2.831, -8.031], [-10.022, 14.266, -8.025], [-1.991, 8.576, -8.027], [-5.977, 14.281, -8.022], [-3.997, 4.42, -8.014], [-3.992, 10.124, -7.98], [-0.025, 4.371, -7.953], [-7.976, 10.114, -7.974], [-8.005, 15.792, -7.949], [-8.004, 11.427, -6.003], [-6.003, 12.735, -6.003], [-4.002, 5.714, -6.003], [-2.001, 7.021, -6.003], [-4.002, 11.427, -6.003], [-6.003, 7.021, -6.003], [4.002, 5.714, -6.003], [-10.005, 12.735, -6.003], [0.0, 5.714, -6.003], [2.001, 7.021, -6.003], [-8.004, 10.119, -4.002], [-6.003, 14.284, -4.002], [-4.002, 4.406, -4.002], [-2.001, 8.57, -4.002], [-4.002, 10.119, -4.002], [-6.003, 8.57, -4.002], [-8.004, 15.833, -4.002], [2.001, 2.857, -4.002], [0.0, 4.406, -4.002], [-2.001, 2.857, -4.002], [-8.004, 11.427, -2.001], [-6.003, 12.735, -2.001], [-4.002, 5.714, -2.001], [-2.001, 7.021, -2.001], [-4.002, 11.427, -2.001], [-6.003, 7.021, -2.001], [4.002, 5.714, -2.001], [-10.005, 12.735, -2.001], [0.0, 5.714, -2.001], [2.001, 7.021, -2.001], [-8.004, 10.119, 0.0], [-6.003, 14.284, 0.0], [-4.002, 4.406, 0.0], [-2.001, 8.57, 0.0], [-4.002, 10.119, 0.0], [-6.003, 8.57, 0.0], [-8.004, 15.833, 0.0], [2.001, 2.857, 0.0], [0.0, 4.406, 0.0], [-2.001, 2.857, 0.0], [-8.004, 11.427, 2.001], [-6.003, 12.735, 2.001], [-4.002, 5.714, 2.001], [-2.001, 7.021, 2.001], [-4.002, 11.427, 2.001], [-6.003, 7.021, 2.001], [4.002, 5.714, 2.001], [-10.005, 12.735, 2.001], [0.0, 5.714, 2.001], [2.001, 7.021, 2.001], [-8.004, 10.119, 4.002], [-6.003, 14.284, 4.002], [-4.002, 4.406, 4.002], [-2.001, 8.57, 4.002], [-4.002, 10.119, 4.002], [-6.003, 8.57, 4.002], [-8.004, 15.833, 4.002], [2.001, 2.857, 4.002], [0.0, 4.406, 4.002], [-2.001, 2.857, 4.002], [-8.004, 11.427, 6.003], [-6.003, 12.735, 6.003], [-4.002, 5.714, 6.003], [-2.001, 7.021, 6.003], [-4.002, 11.427, 6.003], [-6.003, 7.021, 6.003], [4.002, 5.714, 6.003], [-10.005, 12.735, 6.003], [0.0, 5.714, 6.003], [2.001, 7.021, 6.003], [-3.999, 4.371, 7.96], [-4.026, 10.112, 7.977], [-8.008, 10.127, 7.98], [0.003, 4.394, 7.983], [-8.003, 15.861, 8.02], [-2.013, 8.56, 8.008], [-6.019, 8.562, 8.006], [-9.997, 14.288, 8.029], [-1.995, 2.823, 8.043], [-6.012, 14.274, 8.053], [-4.012, 5.623, 9.972], [-8.022, 11.458, 9.946], [-4.012, 11.41, 9.965], [-6.004, 6.935, 9.954], [-0.003, 5.643, 10.014], [-2.004, 6.942, 9.968], [-8.007, 17.201, 10.008], [-9.991, 12.767, 10.071], [1.956, 7.044, 10.119], [-6.007, 12.764, 10.146], [-1.899, 8.483, 11.693], [-3.878, 9.803, 11.725], [-8.05, 9.944, 11.768], [-4.09, 4.286, 11.923], [-2.104, 2.928, 11.898], [-0.149, 4.252, 11.93], [-6.024, 14.39, 11.894], [-7.93, 15.833, 11.938], [-5.968, 8.374, 12.006], [-10.044, 14.223, 12.183], [-8.069, 11.087, 13.796], [-1.129, 7.291, 13.787], [-3.174, 10.259, 13.92], [-4.808, 5.431, 13.984], [-7.351, 13.653, 13.953], [0.007, 5.12, 14.128], [-6.775, 7.159, 14.237], [-11.625, 11.357, 14.086], [1.965, 7.172, 14.252], [-4.974, 14.255, 14.634], [-9.666, 12.961, 14.632], [-5.447, 11.567, 14.829], [-3.824, 7.65, 14.492], [-2.384, 5.348, 14.958], [2.168, 4.067, 14.939], [-0.091, 9.055, 15.315], [-6.858, 9.332, 15.793], [-9.52, 10.697, 15.941], [0.415, 2.054, 16.4], [-1.875, 10.99, 16.307], [-7.666, 14.995, 16.099], [-4.221, 9.447, 16.233], [0.316, 4.996, 16.582], [-1.807, 3.348, 16.53], [-2.163, 7.942, 16.608], [-5.771, 13.502, 16.974], [-5.832, 7.588, 17.566], [-8.733, 12.817, 17.362], [0.926, 7.163, 17.77], [-1.983, 5.572, 17.783], [-4.247, 11.461, 17.742], [-11.257, 11.036, 17.998], [2.355, 4.016, 17.844], [-4.233, 3.942, 17.943], [-7.512, 10.329, 18.059], [-0.91, 3.315, 19.019], [-3.75, 9.04, 18.773], [-6.395, 14.775, 19.357], [-1.427, 7.622, 19.158], [-4.065, 13.626, 19.003], [1.282, 1.825, 19.149], [2.782, 6.356, 19.492], [-4.004, 6.31, 19.276], [-6.349, 12.032, 19.625], [0.88, 8.034, 20.539], [-5.791, 8.144, 20.379], [-8.419, 13.592, 20.488], [-1.69, 9.69, 20.418], [-8.182, 9.367, 21.003], [1.552, 3.936, 20.461], [-0.65, 5.549, 20.53], [-3.491, 11.575, 20.513], [-9.941, 11.338, 20.697], [-2.586, 7.217, 21.563], [-5.309, 12.994, 22.28], [0.13, 1.555, 21.727], [-4.976, 6.022, 21.616], [-7.521, 11.599, 21.95], [1.796, 5.953, 21.917], [-2.811, 4.441, 22.06], [-5.244, 10.135, 21.957], [-7.946, 15.813, 22.003], [-2.229, 9.456, 23.001], [-8.628, 9.63, 23.598], [0.397, 3.794, 23.038], [-2.134, 1.913, 23.839], [-4.511, 7.541, 23.566], [-8.047, 13.52, 23.44], [-10.174, 11.995, 23.52], [-0.596, 6.488, 23.122], [-3.086, 12.064, 23.331]]}, "structure_relaxed_in_r2scan": {"lattice_angstrom": [[4.002, 5.714, 0.0], [-12.006, 11.427, 0.0], [-3.703, 2.289, 41.523]], "species": ["Ga", "Ga", "Pd", "Pd", "Pd", "Ga", "Ga", "Ga", "Ga", "Ga", "Ga", "Ga", "Ga", "Ga", "Ga", "Ga", "Ga", "Pd", "Pd", "Ga", "Ga", "Pd", "Ga", "Ga", "Ga", "Ga", "Pd", "In", "In", "In", "In", "In", "P", "P", "P", "P", "P", "P", "P", "P", "P", "P", "Ga", "Ga", "Ga", "Ga", "Ga", "In", "In", "In", "In", "In", "P", "P", "P", "P", "P", "Ga", "P", "Ga", "P", "Ga", "P", "Ga", "P", "Ga", "P", "P", "In", "P", "In", "P", "In", "P", "In", "P", "In", "Ga", "P", "Ga", "P", "Ga", "P", "Ga", "P", "Ga", "P", "P", "In", "P", "In", "P", "In", "P", "In", "P", "In", "Ga", "P", "Ga", "P", "Ga", "P", "Ga", "P", "Ga", "P", "P", "In", "P", "In", "P", "In", "P", "In", "P", "In", "Ga", "P", "Ga", "P", "Ga", "P", "Ga", "P", "Ga", "P", "P", "P", "P", "P", "P", "In", "In", "In", "In", "In", "Ga", "Ga", "Ga", "P", "Ga", "P", "Ga", "P", "P", "P", "Ga", "P", "P", "P", "Ga", "P", "Ga", "P", "In", "In", "Ga", "Ga", "Ga", "Pd", "Ga", "Pd", "Ga", "Ga", "In", "Pd", "Pd", "In", "Ga", "Ga", "Ga", "Ga", "Ga", "Ga", "Ga", "Ga", "Pd", "Pd", "Ga", "Pd", "Ga", "Ga", "Ga", "Ga", "Ga", "Ga", "Ga", "Ga", "Ga", "Ga", "Ga", "Ga", "Ga", "Ga", "Pd", "Pd", "Pd", "Ga", "Ga", "Ga", "Ga", "Ga", "Ga", "Ga", "Ga", "Ga", "Ga", "Ga", "Ga", "Ga", "Ga", "Ga", "Pd", "Pd", "Pd", "Ga", "Ga", "Ga", "Ga", "Ga", "Ga", "Ga", "Ga", "Ga", "Ga", "Ga", "Ga"], "cartesian_positions_angstrom": [[-9.657, 8.511, -17.216], [-2.756, 8.908, -17.145], [-0.588, 7.637, -17.082], [-9.956, 13.489, -16.963], [-7.298, 7.485, -16.905], [-0.49, 1.265, -17.09], [-3.01, 6.238, -16.557], [0.226, 3.731, -16.112], [-5.838, 11.12, -15.662], [-3.109, 10.81, -15.628], [-9.166, 15.618, -15.721], [-7.791, 13.001, -15.638], [-3.283, 3.433, -15.383], [-6.53, 15.841, -15.141], [0.99, 6.2, -15.216], [-7.099, 8.972, -14.924], [-5.372, 7.012, -14.892], [-5.454, 13.592, -14.759], [-1.198, 2.151, -14.668], [-1.445, 7.22, -14.649], [-10.405, 12.871, -14.43], [-3.359, 5.613, -14.094], [-0.905, 4.702, -13.929], [-8.313, 11.105, -13.936], [-4.397, 11.74, -13.512], [3.555, 5.654, -13.71], [-2.008, 10.832, -13.333], [-5.945, 8.462, -12.302], [-1.875, 8.313, -12.255], [-5.926, 14.241, -12.176], [-2.046, 2.57, -12.098], [-10.027, 14.144, -12.104], [-3.917, 4.423, -12.069], [-3.94, 10.102, -11.901], [-8.033, 15.725, -11.842], [-0.064, 4.217, -11.792], [-7.932, 10.12, -11.828], [-5.97, 7.04, -10.117], [-2.004, 7.022, -10.064], [-5.975, 12.762, -10.055], [-10.014, 12.686, -10.013], [1.966, 6.908, -9.986], [-3.995, 5.676, -10.044], [-3.972, 11.444, -9.939], [-0.05, 5.653, -9.936], [-8.004, 17.074, -9.911], [-7.97, 11.458, -9.908], [-5.977, 8.546, -8.054], [-2.026, 2.832, -8.035], [-10.02, 14.261, -8.028], [-1.991, 8.568, -8.034], [-5.975, 14.279, -8.024], [-3.999, 4.417, -8.014], [-3.988, 10.121, -7.978], [-0.022, 4.372, -7.956], [-7.972, 10.11, -7.967], [-8.003, 15.789, -7.943], [-8.004, 11.427, -6.003], [-6.003, 12.735, -6.003], [-4.002, 5.714, -6.003], [-2.001, 7.021, -6.003], [-4.002, 11.427, -6.003], [-6.003, 7.021, -6.003], [4.002, 5.714, -6.003], [-10.005, 12.735, -6.003], [0.0, 5.714, -6.003], [2.001, 7.021, -6.003], [-8.004, 10.119, -4.002], [-6.003, 14.284, -4.002], [-4.002, 4.406, -4.002], [-2.001, 8.57, -4.002], [-4.002, 10.119, -4.002], [-6.003, 8.57, -4.002], [-8.004, 15.833, -4.002], [2.001, 2.857, -4.002], [0.0, 4.406, -4.002], [-2.001, 2.857, -4.002], [-8.004, 11.427, -2.001], [-6.003, 12.735, -2.001], [-4.002, 5.714, -2.001], [-2.001, 7.021, -2.001], [-4.002, 11.427, -2.001], [-6.003, 7.021, -2.001], [4.002, 5.714, -2.001], [-10.005, 12.735, -2.001], [0.0, 5.714, -2.001], [2.001, 7.021, -2.001], [-8.004, 10.119, 0.0], [-6.003, 14.284, 0.0], [-4.002, 4.406, 0.0], [-2.001, 8.57, 0.0], [-4.002, 10.119, 0.0], [-6.003, 8.57, 0.0], [-8.004, 15.833, 0.0], [2.001, 2.857, 0.0], [0.0, 4.406, 0.0], [-2.001, 2.857, 0.0], [-8.004, 11.427, 2.001], [-6.003, 12.735, 2.001], [-4.002, 5.714, 2.001], [-2.001, 7.021, 2.001], [-4.002, 11.427, 2.001], [-6.003, 7.021, 2.001], [4.002, 5.714, 2.001], [-10.005, 12.735, 2.001], [0.0, 5.714, 2.001], [2.001, 7.021, 2.001], [-8.004, 10.119, 4.002], [-6.003, 14.284, 4.002], [-4.002, 4.406, 4.002], [-2.001, 8.57, 4.002], [-4.002, 10.119, 4.002], [-6.003, 8.57, 4.002], [-8.004, 15.833, 4.002], [2.001, 2.857, 4.002], [0.0, 4.406, 4.002], [-2.001, 2.857, 4.002], [-8.004, 11.427, 6.003], [-6.003, 12.735, 6.003], [-4.002, 5.714, 6.003], [-2.001, 7.021, 6.003], [-4.002, 11.427, 6.003], [-6.003, 7.021, 6.003], [4.002, 5.714, 6.003], [-10.005, 12.735, 6.003], [0.0, 5.714, 6.003], [2.001, 7.021, 6.003], [-3.995, 4.376, 7.959], [-4.013, 10.12, 7.996], [-7.982, 10.117, 7.981], [0.011, 4.389, 7.977], [-7.977, 15.847, 7.995], [-2.007, 8.561, 8.009], [-5.997, 8.553, 8.014], [-9.98, 14.299, 8.006], [-1.994, 2.833, 8.024], [-5.984, 14.258, 8.072], [-3.986, 5.63, 9.967], [-7.976, 11.449, 9.942], [-3.987, 11.408, 10.002], [-5.978, 6.938, 9.972], [0.015, 5.641, 9.996], [-1.982, 6.943, 9.964], [-7.972, 17.219, 9.94], [-9.947, 12.756, 10.009], [1.978, 7.038, 10.078], [-5.977, 12.778, 10.188], [-1.846, 8.458, 11.719], [-3.823, 9.78, 11.755], [-8.02, 9.982, 11.794], [-4.044, 4.271, 11.898], [-2.058, 2.928, 11.827], [-0.092, 4.226, 11.893], [-5.991, 14.39, 11.986], [-7.898, 15.847, 11.863], [-5.958, 8.426, 11.995], [-9.979, 14.215, 12.109], [-8.044, 11.006, 13.909], [-1.148, 7.22, 13.793], [-3.262, 10.337, 13.967], [-4.799, 5.404, 13.951], [-7.32, 13.606, 14.097], [0.022, 5.021, 14.153], [-6.712, 7.178, 14.266], [-11.731, 11.517, 13.817], [1.768, 7.153, 14.183], [-4.922, 14.243, 14.668], [-9.687, 12.976, 14.544], [-5.505, 11.542, 15.0], [-3.877, 7.645, 14.529], [-2.407, 5.354, 15.002], [2.365, 4.176, 14.964], [-0.186, 9.029, 15.336], [-6.883, 9.269, 15.963], [-9.904, 10.704, 15.736], [0.168, 2.458, 15.362], [-1.861, 10.979, 16.31], [-7.721, 14.796, 16.426], [-4.215, 9.444, 16.272], [0.336, 5.017, 16.599], [-1.865, 3.32, 16.503], [-2.227, 7.836, 16.662], [-5.587, 13.551, 17.01], [-5.664, 7.534, 17.592], [-9.097, 12.732, 17.272], [0.919, 7.157, 17.832], [-1.962, 5.481, 17.854], [-4.134, 11.48, 17.803], [-11.17, 11.038, 18.074], [2.274, 3.961, 17.94], [-4.289, 3.909, 17.944], [-7.594, 10.541, 18.038], [-0.872, 3.232, 18.937], [-3.715, 9.068, 18.83], [-6.403, 14.63, 19.297], [-1.434, 7.578, 19.208], [-3.903, 13.737, 18.954], [1.25, 1.797, 19.352], [2.758, 6.265, 19.495], [-3.996, 6.195, 19.303], [-6.291, 11.952, 19.777], [0.868, 7.999, 20.576], [-5.703, 8.202, 20.366], [-8.411, 13.58, 20.587], [-1.694, 9.722, 20.406], [-8.202, 9.302, 21.059], [1.496, 3.948, 20.552], [-0.787, 5.466, 20.617], [-3.498, 11.674, 20.555], [-10.001, 11.224, 20.752], [-2.589, 7.273, 21.641], [-5.366, 13.04, 22.42], [0.111, 1.588, 21.827], [-4.946, 6.052, 21.659], [-7.595, 11.549, 22.044], [1.79, 5.963, 21.998], [-2.784, 4.423, 22.087], [-5.257, 10.168, 21.977], [-7.966, 15.814, 22.07], [-2.207, 9.523, 22.97], [-8.67, 9.684, 23.686], [0.357, 3.888, 23.069], [-2.097, 1.93, 23.907], [-4.5, 7.528, 23.648], [-8.113, 13.525, 23.49], [-10.276, 12.064, 23.67], [-0.591, 6.726, 23.201], [-3.073, 12.117, 23.393]]}}], "notes_on_the_results": {"notes": ["in 1 of its 3 cells the two crystals have mixed, so the interface isn't abrupt: the barrier there is that of the mixed layer found, and not of the contact's own crystal and face, and the interface energy includes the heat of that reaction, as far as this thin cell and short search let it go"]}, "run_times": ["structure search with the learned potential PET-MAD, 3 runs (185 to 228 atoms): 528 to 804 s each on 16 vCPUs (Intel Xeon).", "r²SCAN relaxation in our DFT code (185 atoms): 258 s on 16 vCPUs (AMD EPYC).", "r²SCAN single point in our DFT code (185 atoms): 196 s on 60 vCPUs (AMD EPYC).", "r²SCAN relaxation in our DFT code, 2 runs (213 to 228 atoms): 203 to 383 s each on 60 vCPUs (AMD EPYC).", "r²SCAN single point in our DFT code, 2 runs (213 to 228 atoms): 125 to 148 s each on 60 vCPUs (AMD EPYC)."]}